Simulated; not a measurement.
{"formula": "SrBi2Ta2O9", "space_group": "Cmc2_1", "property": "one free layer's structure and bands, and the energy to peel it off the crystal", "method": {"name": "r²SCAN+rVV10, with HSE06 for the gap that is marked so", "program": "dft", "known_error": "In our tests its exfoliation energies lay within the wide scatter of measurements for three crystals and 35% under the one measurement for a fourth, the gaps of 11 monolayers were on average a fifth narrower than tunnelling spectra give on a substrate (which itself narrows them), and the ionisation energies of three dichalcogenides were within 0.15 eV of the usual values on a substrate, so that with the narrow gaps their affinities came out 0.4 to 0.6 eV too large, while wide-gap BN's ionisation energy was 1.5 eV too small. Those tests were all without HSE06."}, "notes": ["The layer's other figures leave out spin–orbit coupling.", "The layer was relaxed with about 14 Å of vacuum between its images, keeping its symmetry, and wasn't tested for distortions or unstable vibrations. Its cell is converged to about 0.3% by its stress, with any steps made between relaxations in fixed cells.", "The space group and the ground state are the bulk crystal's, as are the sizes of the errors in the later notes, though their warnings about the method hold for the layer too.", "The remaining notes are on the crystal's structure and ground state.", "A crystal with this formula and space group has been made, but this one began from another, predicted structure, and needn't have the same arrangement of atoms.", "Without spin–orbit coupling, a wide gap in r²SCAN+rVV10 of an oxide of Bi is typically within about 10% of the measured edge of absorption.", "With spin–orbit coupling a gap in r²SCAN+rVV10 is usually too narrow, so it needn't be nearer the real one than the gap without."], "caution": "Some of these results are doubtful; see the notes after them.", "values": {"exfoliation_energy_meV_per_Å2": 34.4, "exfoliation_energy_meV_per_atom": 37, "exfoliation_energy_without_relaxing_the_layer_meV_per_Å2": 44.6, "layer_band_gap_eV": 2.88, "layer_gap_is_direct": true, "layer_valence_top_at": "Γ", "layer_conduction_bottom_at": "Γ", "layer_band_gap_hse06_eV": 3.85, "layer_band_gap_with_spin_orbit_eV": 2.76, "layer_ionisation_energy_eV": 5.05, "layer_electron_affinity_eV": 2.17, "layer_magnetic_order": "none", "layer_thickness_between_outermost_nuclei_Å": 12.51, "layer_strain_when_freed_percent": {"least": -0.3, "greatest": 0.5}, "layer_spacing_in_the_crystal_Å": 15.0, "shortest_contact_between_layers_Å": 2.87}, "structure": {"free_layer": {"layer_group_in_its_standard_setting": "pb2_1m", "cell": {"a": 5.498, "b": 5.557, "gamma": 90.0}, "columns": ["element", "x", "y", "height_Å"], "atoms": [["Sr", 0.1435, 0.2543, 0.0], ["Sr", 0.6435, 0.7457, 0.0], ["Bi", 0.1478, 0.7777, -5.993], ["Bi", 0.6478, 0.2223, -5.993], ["Bi", 0.1478, 0.7777, 5.993], ["Bi", 0.6478, 0.2223, 5.993], ["Ta", 0.1435, 0.7514, -2.074], ["Ta", 0.6435, 0.2486, -2.074], ["Ta", 0.1435, 0.7514, 2.074], ["Ta", 0.6435, 0.2486, 2.074], ["O", 0.2853, 0.1235, -6.253], ["O", 0.7853, 0.8765, -6.253], ["O", 0.1438, 0.7827, -3.963], ["O", 0.6438, 0.2173, -3.963], ["O", 0.3943, 0.5005, -1.954], ["O", 0.8943, 0.4995, -1.954], ["O", 0.3932, 0.0004, -1.752], ["O", 0.8932, 0.9996, -1.752], ["O", 0.1438, 0.7255, 0.0], ["O", 0.6438, 0.2745, 0.0], ["O", 0.3932, 0.0004, 1.752], ["O", 0.8932, 0.9996, 1.752], ["O", 0.3943, 0.5005, 1.954], ["O", 0.8943, 0.4995, 1.954], ["O", 0.1438, 0.7827, 3.963], ["O", 0.6438, 0.2173, 3.963], ["O", 0.2853, 0.1235, 6.253], ["O", 0.7853, 0.8765, 6.253]], "relaxed_in": "r²SCAN+rVV10"}, "bulk_crystal": {"cell": {"a": 30, "b": 5.529, "c": 5.512}, "sites": [["Sr", "4a", 0, 0.2452, 0], ["Bi", "8b", 0.1978, 0.2712, 0.564], ["Ta", "8b", 0.0691, 0.2536, 0.5001], ["O", "4a", 0, 0.2089, 0.5018], ["O", "8b", 0.0556, 0.5009, 0.7503], ["O", "8b", 0.0685, -0.0011, 0.2522], ["O", "8b", 0.131, 0.324, 0.5017], ["O", "8b", 0.2154, 0.39, 0.2151]], "relaxed_in": "r²SCAN+rVV10", "starting_structure": "a calculated one from the Materials Project"}}, "ground_state": {"method": "r²SCAN+rVV10", "program": "dft", "energy_above_hull_meV_per_atom": 120, "magnetic_order": "none"}, "notes_on_the_results": {"notes": ["Where the edges lie is less sure than the gap, since other valleys may come close.", "In HSE06, by the DFT code, at the same positions and without spin–orbit coupling, the layer's gap is 3.85 eV, direct or nearly so. The crystal's gap in HSE06 is 3.58 eV.", "In the DFT code's r²SCAN+rVV10, the layer's gap is 2.76 eV with spin–orbit coupling and 2.88 eV without.", "The shortest contact between the crystal's layers is Bi–O, which may be partly a chemical bond, unlike those in the van der Waals crystals of our tests.", "The remaining notes are on the crystal's structure and ground state.", "The crystal's relaxation moved far from the starting structure.", "The crystal lies 120 meV per atom above another structure of this formula, a measured one (COD 1525918) in space group Cmc2_1 too but with its atoms arranged differently."]}, "run_times": {"this_property": ["r²SCAN+rVV10 single point, 8 runs (28 atoms): from 37 s (12 k-points, cell with vacuum) to 58 s (20 k-points, cell with vacuum) on 4 vCPUs (AMD EPYC), summing to 6.5 min.", "r²SCAN+rVV10 single point, 2 runs (28 atoms, 32 k-points): 16 to 19 s each on 16 vCPUs (AMD EPYC).", "r²SCAN+rVV10 relaxation in a fixed cell, 4 runs (28 atoms, 16 k-points, cell with vacuum): from 20 s (4 steps) to 32 s (8 steps) on 16 vCPUs (AMD EPYC), summing to 1.7 min.", "r²SCAN+rVV10 single point with band energies, 4 runs (28 atoms, cell with vacuum): from 24 s (20 k-points, bands at 10 k-points) to 43 s (18 k-points, bands at 41 k-points) on 16 vCPUs (AMD EPYC), summing to 2.2 min.", "HSE06 single point with band energies (28 atoms, 12 k-points, bands at 2 k-points, cell with vacuum): 58 s on 32 vCPUs (AMD EPYC).", "HSE06 single point with band energies (28 atoms, 20 k-points, bands at 2 k-points): 67 s on 16 vCPUs (AMD EPYC).", "r²SCAN+rVV10+SOC single point with band energies, 2 runs (28 atoms, 12 k-points, cell with vacuum): 47 s (with a search for the band edges over many further k-points) and 81 s (bands at 14 k-points) on 16 vCPUs (AMD EPYC).", "Together these used 3.0 vCPU-hours."]}}